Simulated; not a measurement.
{"molecule": "MePO3H2", "what": "How methylphosphonic acid ionises, takes up an electron and breaks into ions, in the gas", "formula": "CH5O3P", "smiles": "CP(O)(O)=O", "about": "Each species is calculated as one molecule in vacuum, in its lowest form found. Molecules are chosen to fill series, and some have never been made.", "series": ["The ions of the phosphonic acids RPO(OH)2, in the gas", "Ions by the loss of H from the phosphonic acids RPO(OH)2, in the gas", "Ions by the loss of OH from the phosphonic acids RPO(OH)2, in the gas"], "method": {"program": "PySCF 2.15.1, with density fitting. Our own code converges most of its orbitals, by direct minimisation, moves the atoms, and does some of its sums in a faster order.", "structures": "Relaxed in ωB97X-D3(BJ) and def2-TZVP (def2-SVP on C and H past 12 atoms), with core potentials beyond Kr, and with diffuse s and p functions for an anion. Differences of its forces gave the harmonic vibrations. Hirshfeld's charges and spins rest on spherical, spin-restricted Hartree–Fock atoms in their ground configurations, with fractional fillings.", "search": "A neutral's shapes, conformers and spins were searched with the learned potential OrbMol-v2, and then with DFT. Each ion was relaxed in its likely spins, first in def2-SVP, from the neutral's structure, from forms that the potential proposed and, with up to 8 atoms, from stretched and bent ones. It's the lowest form that any start reached, even if its bonds changed. Other isomers weren't searched for, and may lie lower.", "energies": "Differences of single points on those structures, with all electrons and scalar relativity (X2C), in x2c-TZVPPall with diffuse s, p and d functions (on H, x2c-TZVPall with a diffuse s). Each electronic state is the lowest found in ωB97X-D3(BJ), and the other methods start from it. Open shells are unrestricted, and so is a singlet where that was found to lower it. The main method is ωB97M-V, whose VV10 term is added after convergence, and B2GP-PLYP is a double hybrid. Each species has the spin that is lowest in ωB97M-V, unless all three other functionals put another lower. PBE0, and r²SCAN more so, tend to spread a hole or an extra electron too widely, which makes such ions too stable. An anion counts only if it holds its electron, in ωB97M-V and at its own structure, since the energy of one that doesn't depends on the basis.", "CCSD(T)": "On BHandHLYP's determinant of the same state, in x2c-QZVPPall with diffuse s to f functions (on H, x2c-TZVPPall with diffuse s and p). The empty orbitals are cut to the natural ones with fillings over about 10⁻⁴, and MP2 adds the rest. The valence is correlated, with the outer core of groups 1 to 12 and the filled d shell of groups 13 and 14. It isn't extrapolated to a complete basis.", "shared_terms": "Every method's value includes the same spin–orbit shift, from two-component X2C with Boettger's screening, in a split-valence basis, with 30% exact and 70% non-collinear Slater exchange, whose spin part is scaled where a transition metal's spin would otherwise change. In tests that scaling itself lowered a state by up to 0.14 eV (2% of an ionisation energy), and which states had it isn't recorded. The shift can also miss much of a degenerate level's lowering, which matters most in small radicals of heavy metals. Adiabatic values and thresholds are for 0 K, with the same unscaled zero-point energies. Vertical ones have none. An affinity is positive where the anion lies below the neutral.", "neutrals_whose_search_was_refined_in_PBE0-D3(BJ)_in_dft": ["CH3", "OH"]}, "checks_against_measurements": ["On 58 measured vertical ionisation energies of main-group molecules (all closed-shell, and mostly halides, hydrides and organics), ωB97M-V is off by a mean of 0.14 eV (1.3%), which passes the limit of 3% that was set beforehand, as do its trends. Its mean signed error is -0.7%, and its largest is 0.64 eV. Its differences between related molecules are 8% off, and 123 of the 123 that are clearly not zero have the right sign. The other methods' mean errors are PBE0-D3(BJ) 2.6% on 58, r²SCAN-D4 3.9% on 58, B2GP-PLYP-D3(BJ) 1.5% on 58, CCSD(T) 0.8% on 57.", "On 34 measured adiabatic ionisation energies of main-group molecules (mostly small hydrides, halides and alkyls, and none of Ga, In, Sn or Zn), ωB97M-V is off by a mean of 0.16 eV (1.6%), which passes the limit of 3% that was set beforehand, as do its trends. It had no case like this one, so this counts as unchecked.", "On 16 measured thresholds of dissociative ionisation (of halomethanes, three hydrides and three carbonyls), ωB97M-V is off by a mean of 0.25 eV (2.1%), which passes the limit of 3% that was set beforehand, as do its trends. It had no case like this one, so this counts as unchecked.", "Vertical affinities and the other thresholds have no check of their own."], "check_of_the_search": "120 of these molecules, of up to 25 atoms, were drawn at random and calculated again from other starts, with twice the search. Of 63 main-group ones, 59 kept their ionisation energies and adiabatic affinity within 0.05 eV (about 0.5% of an ionisation energy), and in 1 a value changed by over 0.2 eV or only one search found the ion. Of 57 with a transition metal, 54 kept their ionisation energies and adiabatic affinity within 0.05 eV (about 0.5% of an ionisation energy), and in none a value changed by over 0.2 eV or only one search found the ion.", "check_in_a_second_code": "Psi4 1.11 repeated ωB97M-V's single points for 56 small molecules drawn at random, from its own first guess and with no search for the electronic state. Of 99 adiabatic ionisation energies and affinities, 88 agree within 0.02 eV (about 0.2% of an ionisation energy, or 1% of an affinity), and 9 differ by over 0.1 eV. In 8 of those Psi4's total energies are the higher, as they would be if it stopped in a higher state. The median difference is 0.3 meV. ", "ionisation": {"vertical_ionisation_energy": {"eV": {"ωB97M-V": 10.99, "PBE0-D3(BJ)": 10.83, "r²SCAN-D4": 10.72, "B2GP-PLYP-D3(BJ)": 11.11, "CCSD(T)": 11.17}, "agreement": "They agree on its sign, and span 0.45 eV (4% of ωB97M-V's).", "of_which_eV": {"spin–orbit": 0.0}}, "adiabatic_ionisation_energy": {"eV": {"ωB97M-V": 10.12, "PBE0-D3(BJ)": 10.0, "r²SCAN-D4": 9.94, "B2GP-PLYP-D3(BJ)": 10.21, "CCSD(T)": 10.29}, "agreement": "They agree on its sign, and span 0.35 eV (3% of ωB97M-V's).", "of_which_eV": {"zero-point": -0.04, "spin–orbit": 0.0}}, "the_ion's_relaxation_from_the_neutral's_structure_in_ωB97M-V_eV": -0.83, "the_orbital_that_is_emptied_in_ωB97M-V": {"percent_on": {"O 2p": 82, "C 2p": 10}, "rms_radius_Å": 1.4, "without_that_electron_it_is_a": "doublet"}}, "attachment": {"notes": ["At the neutral's structure, MePO3H2⁻ isn't bound in these calculations, so no vertical affinity is given.", "The lowest form found of MePO3H2⁻ doesn't hold its electron in ωB97M-V."]}, "breaking": {"a_threshold_is": "The least energy that an electron has to bring, for two parts at rest in their lowest forms. An ion can appear later than that, since no barrier or rate of breaking is calculated, and attachment happens only at the molecule's resonances, which aren't calculated either. A negative threshold means that the step gives out energy. To break a bond into neutrals or an ion pair, an electron usually has to excite the molecule first, which can take several eV more than the energy given. Only the breaks that are listed were calculated, and another, such as one within a ligand or the loss of H2 or HX, may need less.", "breaks": [{"parts": [{"species": "CH3PO2OH", "spins": {"CH3PO2OH": "doublet", "CH3PO2OH⁺": "singlet", "CH3PO2OH⁻": "singlet"}, "in_ωB97M-V_eV": {"adiabatic ionisation energy, to CH3PO2OH⁺ (rearranged)": 7.72, "adiabatic electron affinity": 3.96}, "notes": ["CH3PO2OH⁺ has 1 stretched or broken C–P bond (2.67 Å) and 1 new C–O contact at a bonding distance (1.50 Å).", "In the search's def2-SVP, the lowest form with the neutral's bonds is a singlet 2.4 eV higher, which may not be a minimum."]}, {"species": "H", "name": "hydrogen atom", "spins": {"H": "doublet", "H⁺": "singlet", "H⁻": "singlet"}, "in_ωB97M-V_eV": {"adiabatic ionisation energy": 13.45, "adiabatic electron affinity": 0.76}}], "thresholds": [{"bond dissociation energy at 0 K": "MePO3H2 → CH3PO2OH + H", "eV": {"ωB97M-V": 4.85, "PBE0-D3(BJ)": 4.59, "r²SCAN-D4": 4.42, "B2GP-PLYP-D3(BJ)": 4.79, "CCSD(T)": 4.91}, "agreement": "They agree on its sign, and span 0.49 eV (10% of ωB97M-V's).", "of_which_eV": {"zero-point": -0.34, "spin–orbit": 0.0}}, {"dissociative ionisation": "e⁻ + MePO3H2 → CH3PO2OH⁺ (rearranged) + H + 2 e⁻", "eV": {"ωB97M-V": 12.57, "PBE0-D3(BJ)": 12.56, "r²SCAN-D4": 12.51, "B2GP-PLYP-D3(BJ)": 12.48, "CCSD(T)": 12.63}, "agreement": "They agree on its sign, and span 0.15 eV (1% of ωB97M-V's).", "of_which_eV": {"zero-point": -0.24, "spin–orbit": 0.0}, "dissociation_energy_of_MePO3H2⁺_into_these_in_ωB97M-V_eV": 2.45}, {"dissociative ionisation": "e⁻ + MePO3H2 → CH3PO2OH + H⁺ + 2 e⁻", "eV": {"ωB97M-V": 18.3, "PBE0-D3(BJ)": 18.23, "r²SCAN-D4": 18.03, "B2GP-PLYP-D3(BJ)": 18.36, "CCSD(T)": 18.52}, "agreement": "They agree on its sign, and span 0.49 eV (3% of ωB97M-V's).", "of_which_eV": {"zero-point": -0.34, "spin–orbit": 0.0}, "dissociation_energy_of_MePO3H2⁺_into_these_in_ωB97M-V_eV": 8.18}, {"dissociative attachment": "e⁻ + MePO3H2 → CH3PO2OH⁻ + H", "eV": {"ωB97M-V": 0.89, "PBE0-D3(BJ)": 0.88, "r²SCAN-D4": 0.84, "B2GP-PLYP-D3(BJ)": 0.81, "CCSD(T)": 0.83}, "agreement": "They agree on its sign, and span 0.08 eV (9% of ωB97M-V's).", "of_which_eV": {"zero-point": -0.31, "spin–orbit": 0.0}}, {"dissociative attachment": "e⁻ + MePO3H2 → CH3PO2OH + H⁻", "eV": {"ωB97M-V": 4.09, "PBE0-D3(BJ)": 4.01, "r²SCAN-D4": 3.74, "B2GP-PLYP-D3(BJ)": 4.28, "CCSD(T)": 4.19}, "agreement": "They agree on its sign, and span 0.54 eV (13% of ωB97M-V's).", "of_which_eV": {"zero-point": -0.34, "spin–orbit": 0.0}}, {"ion pair": "e⁻ + MePO3H2 → CH3PO2OH⁺ (rearranged) + H⁻ + e⁻", "eV": {"ωB97M-V": 11.81, "PBE0-D3(BJ)": 11.98, "r²SCAN-D4": 11.83, "B2GP-PLYP-D3(BJ)": 11.97, "CCSD(T)": 11.91}, "agreement": "They agree on its sign, and span 0.17 eV (1% of ωB97M-V's).", "of_which_eV": {"zero-point": -0.24, "spin–orbit": 0.0}}]}, {"parts": [{"species": "PO(OH)2", "name": "dihydroxooxophosphorus", "spins": {"PO(OH)2": "doublet", "PO(OH)2⁺": "singlet", "PO(OH)2⁻": "singlet"}, "in_ωB97M-V_eV": {"adiabatic ionisation energy": 8.01, "adiabatic electron affinity": 2.46}}, {"species": "CH3", "name": "methyl radical", "spins": {"CH3": "doublet", "CH3⁺": "singlet", "CH3⁻": "singlet"}, "in_ωB97M-V_eV": {"adiabatic ionisation energy": 9.74, "adiabatic electron affinity": 0.05}}], "thresholds": [{"bond dissociation energy at 0 K": "MePO3H2 → PO(OH)2 + CH3", "eV": {"ωB97M-V": 4.01, "PBE0-D3(BJ)": 3.86, "r²SCAN-D4": 3.61, "B2GP-PLYP-D3(BJ)": 3.88, "CCSD(T)": 3.99}, "agreement": "They agree on its sign, and span 0.40 eV (10% of ωB97M-V's).", "of_which_eV": {"zero-point": -0.26, "spin–orbit": 0.0}}, {"dissociative ionisation": "e⁻ + MePO3H2 → PO(OH)2⁺ + CH3 + 2 e⁻", "eV": {"ωB97M-V": 12.02, "PBE0-D3(BJ)": 12.02, "r²SCAN-D4": 11.79, "B2GP-PLYP-D3(BJ)": 11.94, "CCSD(T)": 12.04}, "agreement": "They agree on its sign, and span 0.25 eV (2% of ωB97M-V's).", "of_which_eV": {"zero-point": -0.21, "spin–orbit": 0.0}, "dissociation_energy_of_MePO3H2⁺_into_these_in_ωB97M-V_eV": 1.9}, {"dissociative ionisation": "e⁻ + MePO3H2 → PO(OH)2 + CH3⁺ + 2 e⁻", "eV": {"ωB97M-V": 13.75, "PBE0-D3(BJ)": 13.85, "r²SCAN-D4": 13.76, "B2GP-PLYP-D3(BJ)": 13.66, "CCSD(T)": 13.79}, "agreement": "They agree on its sign, and span 0.19 eV (1% of ωB97M-V's).", "of_which_eV": {"zero-point": -0.22, "spin–orbit": 0.0}, "dissociation_energy_of_MePO3H2⁺_into_these_in_ωB97M-V_eV": 3.63}, {"dissociative attachment": "e⁻ + MePO3H2 → PO(OH)2⁻ + CH3", "eV": {"ωB97M-V": 1.55, "PBE0-D3(BJ)": 1.64, "r²SCAN-D4": 1.5, "B2GP-PLYP-D3(BJ)": 1.56, "CCSD(T)": 1.57}, "agreement": "They agree on its sign, and span 0.14 eV (9% of ωB97M-V's).", "of_which_eV": {"zero-point": -0.29, "spin–orbit": 0.0}}, {"dissociative attachment": "e⁻ + MePO3H2 → PO(OH)2 + CH3⁻", "eV": {"ωB97M-V": 3.96, "PBE0-D3(BJ)": 3.93, "r²SCAN-D4": 3.74, "B2GP-PLYP-D3(BJ)": 3.93, "CCSD(T)": 3.93}, "agreement": "They agree on its sign, and span 0.22 eV (6% of ωB97M-V's).", "of_which_eV": {"zero-point": -0.29, "spin–orbit": 0.0}}, {"ion pair": "e⁻ + MePO3H2 → PO(OH)2⁻ + CH3⁺ + e⁻", "eV": {"ωB97M-V": 11.28, "PBE0-D3(BJ)": 11.63, "r²SCAN-D4": 11.65, "B2GP-PLYP-D3(BJ)": 11.33, "CCSD(T)": 11.38}, "agreement": "They agree on its sign, and span 0.37 eV (3% of ωB97M-V's).", "of_which_eV": {"zero-point": -0.25, "spin–orbit": 0.0}}]}, {"parts": [{"species": "CH3P(O)OH", "spins": {"CH3P(O)OH": "doublet", "CH3P(O)OH⁺": "singlet", "CH3P(O)OH⁻": "singlet"}, "in_ωB97M-V_eV": {"adiabatic ionisation energy": 7.46, "adiabatic electron affinity": 1.86}}, {"species": "OH", "name": "hydroxyl radical", "spins": {"OH": "doublet", "OH⁺": "triplet", "OH⁻": "singlet"}, "in_ωB97M-V_eV": {"adiabatic ionisation energy": 12.98, "adiabatic electron affinity": 1.7}}], "thresholds": [{"bond dissociation energy at 0 K": "MePO3H2 → CH3P(O)OH + OH", "eV": {"ωB97M-V": 5.12, "PBE0-D3(BJ)": 4.92, "r²SCAN-D4": 4.85, "B2GP-PLYP-D3(BJ)": 5.04, "CCSD(T)": 5.15}, "agreement": "They agree on its sign, and span 0.30 eV (6% of ωB97M-V's).", "of_which_eV": {"zero-point": -0.21, "spin–orbit": 0.0}}, {"dissociative ionisation": "e⁻ + MePO3H2 → CH3P(O)OH⁺ + OH + 2 e⁻", "eV": {"ωB97M-V": 12.58, "PBE0-D3(BJ)": 12.53, "r²SCAN-D4": 12.47, "B2GP-PLYP-D3(BJ)": 12.55, "CCSD(T)": 12.67}, "agreement": "They agree on its sign, and span 0.20 eV (2% of ωB97M-V's).", "of_which_eV": {"zero-point": -0.19, "spin–orbit": 0.0}, "dissociation_energy_of_MePO3H2⁺_into_these_in_ωB97M-V_eV": 2.46}, {"dissociative ionisation": "e⁻ + MePO3H2 → CH3P(O)OH + OH⁺ + 2 e⁻", "eV": {"ωB97M-V": 18.1, "PBE0-D3(BJ)": 17.88, "r²SCAN-D4": 17.85, "B2GP-PLYP-D3(BJ)": 17.97, "CCSD(T)": 18.08}, "agreement": "They agree on its sign, and span 0.25 eV (1% of ωB97M-V's).", "of_which_eV": {"zero-point": -0.25, "spin–orbit": 0.0}, "dissociation_energy_of_MePO3H2⁺_into_these_in_ωB97M-V_eV": 7.98}, {"dissociative attachment": "e⁻ + MePO3H2 → CH3P(O)OH⁻ + OH", "eV": {"ωB97M-V": 3.26, "PBE0-D3(BJ)": 3.28, "r²SCAN-D4": 3.27, "B2GP-PLYP-D3(BJ)": 3.29, "CCSD(T)": 3.29}, "agreement": "They agree on its sign, and span 0.03 eV (1% of ωB97M-V's).", "of_which_eV": {"zero-point": -0.26, "spin–orbit": 0.0}}, {"dissociative attachment": "e⁻ + MePO3H2 → CH3P(O)OH + OH⁻", "eV": {"ωB97M-V": 3.42, "PBE0-D3(BJ)": 3.35, "r²SCAN-D4": 3.24, "B2GP-PLYP-D3(BJ)": 3.3, "CCSD(T)": 3.37}, "agreement": "They agree on its sign, and span 0.18 eV (5% of ωB97M-V's).", "of_which_eV": {"zero-point": -0.21, "spin–orbit": 0.0}}, {"ion pair": "e⁻ + MePO3H2 → CH3P(O)OH⁺ + OH⁻ + e⁻", "eV": {"ωB97M-V": 10.88, "PBE0-D3(BJ)": 10.96, "r²SCAN-D4": 10.86, "B2GP-PLYP-D3(BJ)": 10.81, "CCSD(T)": 10.9}, "agreement": "They agree on its sign, and span 0.15 eV (1% of ωB97M-V's).", "of_which_eV": {"zero-point": -0.18, "spin–orbit": 0.0}}]}, {"parts": [{"species": "CH2P(O)(OH)2", "spins": {"CH2P(O)(OH)2": "doublet", "CH2P(O)(OH)2⁺": "singlet", "CH2P(O)(OH)2⁻": "singlet"}, "in_ωB97M-V_eV": {"adiabatic ionisation energy, to CH2P(O)(OH)2⁺ (rearranged)": 8.13, "adiabatic electron affinity": 1.89}, "notes": ["CH2P(O)(OH)2⁺ has 1 new C–O contact at a bonding distance (1.58 Å).", "In the search's def2-SVP, the lowest form with the neutral's bonds is a triplet 2.0 eV higher, which may not be a minimum."]}, {"species": "H", "name": "hydrogen atom", "spins": {"H": "doublet", "H⁺": "singlet", "H⁻": "singlet"}, "in_ωB97M-V_eV": {"adiabatic ionisation energy": 13.45, "adiabatic electron affinity": 0.76}}], "thresholds": [{"bond dissociation energy at 0 K": "MePO3H2 → CH2P(O)(OH)2 + H", "eV": {"ωB97M-V": 4.42, "PBE0-D3(BJ)": 4.28, "r²SCAN-D4": 4.2, "B2GP-PLYP-D3(BJ)": 4.33, "CCSD(T)": 4.41}, "agreement": "They agree on its sign, and span 0.22 eV (5% of ωB97M-V's).", "of_which_eV": {"zero-point": -0.38, "spin–orbit": 0.0}}, {"dissociative ionisation": "e⁻ + MePO3H2 → CH2P(O)(OH)2⁺ (rearranged) + H + 2 e⁻", "eV": {"ωB97M-V": 12.55, "PBE0-D3(BJ)": 12.46, "r²SCAN-D4": 12.51, "B2GP-PLYP-D3(BJ)": 12.58, "CCSD(T)": 12.65}, "agreement": "They agree on its sign, and span 0.19 eV (2% of ωB97M-V's).", "of_which_eV": {"zero-point": -0.28, "spin–orbit": 0.0}, "dissociation_energy_of_MePO3H2⁺_into_these_in_ωB97M-V_eV": 2.43}, {"dissociative ionisation": "e⁻ + MePO3H2 → CH2P(O)(OH)2 + H⁺ + 2 e⁻", "eV": {"ωB97M-V": 17.87, "PBE0-D3(BJ)": 17.92, "r²SCAN-D4": 17.8, "B2GP-PLYP-D3(BJ)": 17.91, "CCSD(T)": 18.01}, "agreement": "They agree on its sign, and span 0.21 eV (1% of ωB97M-V's).", "of_which_eV": {"zero-point": -0.38, "spin–orbit": 0.0}, "dissociation_energy_of_MePO3H2⁺_into_these_in_ωB97M-V_eV": 7.75}, {"dissociative attachment": "e⁻ + MePO3H2 → CH2P(O)(OH)2⁻ + H", "eV": {"ωB97M-V": 2.54, "PBE0-D3(BJ)": 2.54, "r²SCAN-D4": 2.54, "B2GP-PLYP-D3(BJ)": 2.55, "CCSD(T)": 2.54}, "agreement": "They agree on its sign, and span 0.01 eV (0% of ωB97M-V's).", "of_which_eV": {"zero-point": -0.38, "spin–orbit": 0.0}}, {"dissociative attachment": "e⁻ + MePO3H2 → CH2P(O)(OH)2 + H⁻", "eV": {"ωB97M-V": 3.66, "PBE0-D3(BJ)": 3.7, "r²SCAN-D4": 3.52, "B2GP-PLYP-D3(BJ)": 3.82, "CCSD(T)": 3.69}, "agreement": "They agree on its sign, and span 0.30 eV (8% of ωB97M-V's).", "of_which_eV": {"zero-point": -0.38, "spin–orbit": 0.0}}, {"ion pair": "e⁻ + MePO3H2 → CH2P(O)(OH)2⁺ (rearranged) + H⁻ + e⁻", "eV": {"ωB97M-V": 11.79, "PBE0-D3(BJ)": 11.88, "r²SCAN-D4": 11.83, "B2GP-PLYP-D3(BJ)": 12.07, "CCSD(T)": 11.93}, "agreement": "They agree on its sign, and span 0.28 eV (2% of ωB97M-V's).", "of_which_eV": {"zero-point": -0.28, "spin–orbit": 0.0}}]}], "notes": ["In ωB97M-V the lowest dissociative ionisation here is e⁻ + MePO3H2 → PO(OH)2⁺ + CH3 + 2 e⁻, at 12.02 eV. It's the lowest in the other methods too.", "In ωB97M-V the lowest dissociative attachment here is e⁻ + MePO3H2 → CH3PO2OH⁻ + H, at 0.89 eV. It's the lowest in the other methods too."]}, "structures": [{"species": "MePO3H2", "spin": "singlet", "starts_relaxed": {"by the learned potential": 32, "by DFT": 1}, "in_ωB97X-D3(BJ)": {"parts": [{"part": "CH3", "count": 1, "distances_Å": {"C–H": [1.09, 1.09, 1.091]}, "Hirshfeld_charge_e": 0.05}, {"part": "P", "count": 1, "distances_Å": {"C–P": 1.784}, "Hirshfeld_charge_e": 0.48}, {"part": "OH", "count": 2, "distances_Å": {"P–O": 1.603, "O–H": 0.964}, "Hirshfeld_charge_e": -0.05}, {"part": "O", "count": 1, "distances_Å": {"P–O": 1.468}, "Hirshfeld_charge_e": -0.44}], "zero_point_energy_eV": 1.963, "atoms_Å": "C 0.000 0.000 0.000; P -1.779 0.072 0.114; O -2.109 1.477 -0.583; O -2.236 -1.037 -0.950; O -2.404 -0.089 1.432; H 0.338 -0.971 0.362; H 0.314 0.135 -1.036; H 0.426 0.790 0.618; H -2.845 1.914 -0.138; H -3.015 -1.509 -0.635"}}, {"species": "MePO3H2⁺", "spin": "doublet", "⟨S²⟩_in_ωB97M-V": 0.75, "starts_relaxed": {"by the learned potential": 50, "by DFT": 3}, "in_ωB97X-D3(BJ)": {"parts": [{"part": "CH3", "count": 1, "distances_Å": {"C–H": [1.092, 1.092, 1.093]}, "Hirshfeld_charge_e": 0.21, "Hirshfeld_spin": 0.0}, {"part": "P", "count": 1, "distances_Å": {"C–P": 1.753}, "Hirshfeld_charge_e": 0.62, "Hirshfeld_spin": 0.04}, {"part": "OH", "count": 2, "distances_Å": {"P–O": 1.55, "O–H": 0.97}, "Hirshfeld_charge_e": 0.1, "Hirshfeld_spin": 0.05}, {"part": "O", "count": 1, "distances_Å": {"P–O": 1.593}, "Hirshfeld_charge_e": -0.04, "Hirshfeld_spin": 0.86}], "zero_point_energy_eV": 1.927, "atoms_Å": "C 0.000 0.000 0.000; P -1.750 0.074 0.060; O -2.170 1.493 -0.400; O -2.294 -1.119 -0.769; O -2.412 -0.103 1.498; H 0.325 -0.974 0.373; H 0.327 0.131 -1.034; H 0.408 0.798 0.623; H -3.087 1.802 -0.330; H -3.236 -1.346 -0.776"}}], "run_times": ["search over shapes, conformers and spins, with the learned potential OrbMol-v2, 5 runs (6 to 10 atoms): 21 to 33 s each on 4 vCPUs (AMD EPYC, Intel Xeon).", "ωB97X-D3(BJ) relaxations of a neutral species, with its vibrations, and its single points in four functionals and with spin–orbit coupling, and its ions at that structure, its Hartree–Fock orbitals and its dipole in small fields, in PySCF, 8 runs (1 to 10 atoms): 6 to 847 s each on 4 vCPUs (AMD EPYC).", "CCSD(T) in a quadruple-zeta basis, in PySCF, 21 runs (6 to 10 atoms): 31 to 724 s each on 8 vCPUs (AMD EPYC, Intel Xeon).", "search over the ions' shapes, conformers and spins, with the learned potential OrbMol-v2, 6 runs (4 to 10 atoms): 24 to 85 s each on 4 vCPUs (AMD EPYC, Intel Xeon).", "ωB97X-D3(BJ) relaxations of a cation, with its vibrations, and its single points in four functionals and with spin–orbit coupling, in PySCF, 8 runs (1 to 10 atoms): 4 to 617 s each on 4 vCPUs (AMD EPYC).", "ωB97X-D3(BJ) relaxations of an anion, in PySCF (10 atoms): 612 s on 4 vCPUs (AMD EPYC).", "ωB97X-D3(BJ) relaxations of an anion, with its vibrations, and its single points in four functionals and with spin–orbit coupling, in PySCF, 7 runs (1 to 9 atoms): 4 to 685 s each on 4 vCPUs (AMD EPYC).", "CCSD(T) in a quadruple-zeta basis, in PySCF, 9 runs (1 to 4 atoms): 4 to 14 s each on 4 vCPUs (AMD EPYC)."]}